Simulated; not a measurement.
{"formula": "ScFe6P4", "space_group": "P-6m2", "property": "plasma frequency and Fermi velocity", "method": {"name": "r²SCAN", "program": "The DFT code and BoltzTraP2 26.3.1", "known_error": "In our tests on 28 metals, its plasma frequencies missed the measured ones by 13% in the median and were mostly too high, most of all in the magnets Fe and FeSn, at 1.7 and 2.6 times the measured."}, "notes": ["BoltzTraP2 interpolated the bands from 1692 irreducible k-points. The sums over the Fermi surface are at 300 K, without spin–orbit coupling, averaged over magnetic domains. The plasma frequency is Drude's, unscreened. All electrons are taken to have one mean free path λ, which isn't calculated. Correlations that make electrons heavier are left out.", "These are the figures of the magnetic order that is given, and can change much with that order.", "The remaining notes are on the crystal's structure and ground state.", "r²SCAN puts the magnetic metals Cr, Fe and Co too low in energy beside many of their compounds, so one that has been made can seem unstable, most of all where that element is among its competing phases.", "r²SCAN can give a metal moments that are too large, or that the real one lacks, and can choose the wrong order."], "caution": "The crystal's structure or ground state is in some doubt; see the notes after the results.", "values": {"plasma_frequency_eV": 1.12, "rms_fermi_velocity_1e5_m_per_s": 1.04, "resistivity_times_mean_free_path_1e-16_ohm_m2": 44.2, "lowest_plasma_frequency_eV": 1.09, "highest_plasma_frequency_eV": 1.18, "resistivity_times_mean_free_path_along_best_axis_1e-16_ohm_m2": 39.5, "resistivity_times_mean_free_path_along_worst_axis_1e-16_ohm_m2": 46.9}, "structure": {"cell": {"a": 6.566, "c": 3.525}, "sites": [["Sc", "1a", 0, 0, 0], ["Fe", "3j", 0.5419, 0.4581, 0], ["Fe", "3k", 0.2032, 0.7968, 0.5], ["P", "1c", "1/3", "2/3", 0], ["P", "3k", 0.82, 0.18, 0.5]], "relaxed_in": "r²SCAN", "starting_structure": "a calculated one, made by putting other elements into a structure from the Materials Project or the Crystallography Open Database and relaxing it with the learned potential PET-OMat"}, "ground_state": {"method": "r²SCAN", "program": "dft", "energy_above_hull_meV_per_atom": 27, "magnetic_order": "antiferromagnetic"}, "notes_on_the_results": {"notes": ["The plasma frequency is 1.09 eV in the ab plane and 1.18 along c, with a root mean square of 1.12. On their own k-mesh, these sums have 0.54 states per eV and atom at the Fermi level.", "The resistivity times λ is 46.9 × 10⁻¹⁶ Ω m² in the ab plane and 39.5 along c, with a harmonic mean of 44.2.", "The remaining notes are on the crystal's structure and ground state.", "In its magnetic order, a distortion strains the crystal by up to 0.3% and shifts atoms by up to 0.02 Å, which is averaged out in the structure that is given."]}, "run_times": {"this_property": ["r²SCAN single point with band energies, 12 runs (22 atoms, 512 k-points, spin-polarised): from 84 s (bands at 86 k-points) to 4.0 min (bands at 338 k-points) on 16 vCPUs (AMD EPYC), summing to 36 min.", "BoltzTraP2, band interpolation and Boltzmann transport, 4 runs (22 atoms, 20 bands): from 5 s (226 irreducible k-points) to 16 s (1,692 irreducible k-points) on 4 vCPUs (Intel Xeon), summing to 34 s.", "Together these used 9.7 vCPU-hours."]}}